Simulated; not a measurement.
{"formula": "MnPuF6·3H2O", "space_group": "Cc", "property": "orbital make-up of the electronic states", "method": {"name": "r²SCAN+U (U = 1.7 eV on Mn and 1 eV on Pu), with Löwdin's projections of the states", "program": "dft", "known_error": "We haven't tested it with a U on an f shell, and without a U another choice of orbitals often changes a share by 10 to 60% of itself, and typically moves a centre by 0.1 eV, or by 0.3 for an early metal's d and 0.7 for a metal's p."}, "notes": ["The DFT code projects the states on free atoms' orbitals, made orthogonal by Löwdin's method, and our own script averages over energy, so counts and shares are approximate.", "A shell's centre is the mean energy of the middle 80% of its filled states, over all its element's atoms, and its marks are the means around their 10% and 90% points. Its count includes its share of the bonds, so a formally empty shell has one too.", "What a shell has below the lowest energy that is counted, as in the 2s bands of N, O and F, is left out, so its count can be short.", "Energies are from the valence-band top, and states are counted down to −12 eV. A shell may have gaps between its marks, so its centre is a mean and needn't be a level. Weight in a distant band can pull a mark far out, and the centre too.", "The U lowers the filled states of the shell that it acts on and raises the empty ones, so these figures depend on its size.", "In reality the 5f states of Pu are much changed by spin–orbit coupling and by correlation, which are left out, so their figures are only a rough guide.", "The shares of the highest filled and the lowest empty state are means over any states that are degenerate with them. Those within 0.3 eV can differ, since a flatter band nearby can outweigh that state.", "The rest of the states lies in shells that aren't named, such as most elements' outer s, or in no orbital, as between the atoms. Most metals' empty p shells aren't projected on, so their neighbours' counts and shares take in part of that weight.", "The d shell of Pu is wide enough to take in part of the neighbours' states, so its weight in the filled states can be too high.", "The remaining notes are on the crystal's structure and ground state.", "In our tests on five chlorides and bromides, the gap in r²SCAN with a U was up to 1.5 eV too narrow. We have tested no fluoride, whose gap may be several eV too narrow.", "r²SCAN+U can choose the wrong magnetic order, or give one to a crystal that really has none."], "caution": "The crystal's structure or ground state is in some doubt; see the notes after the results.", "values": {"filled_shells": {"Mn 3d": {"electrons_per_atom": 5.1, "centre_eV": -1.93, "lower_mark_eV": -5.2, "upper_mark_eV": -0.2}, "Pu 6d": {"electrons_per_atom": 1.1, "centre_eV": -5.2, "lower_mark_eV": -6.1, "upper_mark_eV": -3.8}, "Pu 5f": {"electrons_per_atom": 4.5, "centre_eV": -2.59, "lower_mark_eV": -4.7, "upper_mark_eV": -1.7}, "O 2p": {"electrons_per_atom": 5.0, "centre_eV": -5.16, "lower_mark_eV": -8.6, "upper_mark_eV": -2.7}, "H 1s": {"electrons_per_atom": 0.3, "centre_eV": -8.09, "lower_mark_eV": -8.8, "upper_mark_eV": -5.3}, "F 2p": {"electrons_per_atom": 5.6, "centre_eV": -4.19, "lower_mark_eV": -5.7, "upper_mark_eV": -2.9}}, "shares_within_0.3_eV_of_the_valence_band_top_percent": {"Mn 3d": 65, "F 2p": 24, "Pu 5f": 7, "Pu 6d": 1, "the rest": 3}, "shares_within_0.3_eV_of_the_conduction_band_bottom_percent": {"Pu 5f": 88, "F 2p": 7, "Mn 3d": 1, "Pu 6d": 1, "O 2p": 1, "the rest": 2}, "shares_of_the_highest_filled_state_percent": {"Mn 3d": 61, "F 2p": 27, "Pu 5f": 9, "the rest": 2}, "shares_of_the_lowest_empty_state_percent": {"Pu 5f": 91, "F 2p": 5, "the rest": 2}, "other_spins_edge_below_the_valence_band_top_eV": 2.55, "other_spins_edge_above_the_conduction_band_bottom_eV": 1.08, "top_and_bottom_have_opposite_spins": false}, "structure": {"cell": {"a": 12.205, "b": 7.008, "c": 7.929, "beta": 92.05}, "sites": [["Mn", "4a", 0, 0.2422, 0], ["Pu", "4a", 0.2491, 0.4858, 0.7469], ["O", "4a", 0.0986, 0.0203, 0.4506], ["O", "4a", 0.2423, 0.1243, 0.7167], ["O", "4a", 0.4295, 0.0237, 0.0815], ["H", "4a", 0.0745, 0.128, 0.3818], ["H", "4a", 0.1438, 0.0749, 0.5436], ["H", "4a", 0.2042, 0.0613, 0.808], ["H", "4a", 0.3113, 0.0578, 0.6961], ["H", "4a", 0.3921, 0.1314, 0.0269], ["H", "4a", 0.4843, 0.0817, 0.1597], ["F", "4a", 0.0812, 0.3473, 0.7959], ["F", "4a", 0.1224, 0.2894, 0.1837], ["F", "4a", 0.1748, 0.3919, 0.4927], ["F", "4a", 0.3076, 0.3436, 0.0047], ["F", "4a", 0.3601, 0.2829, 0.3453], ["F", "4a", 0.4154, 0.3701, 0.7006]], "relaxed_in": "r²SCAN+U (U = 1.7 eV on Mn and 1 eV on Pu)", "starting_structure": "a calculated one from the Open Quantum Materials Database"}, "ground_state": {"method": "r²SCAN+U", "program": "dft", "energy_above_hull_meV_per_atom": 0, "magnetic_order": "ferromagnetic"}, "notes_on_the_results": {"notes": ["The remaining notes are on the crystal's structure and ground state.", "The crystal's relaxation began in space group C2/c with 34 atoms in the primitive cell, and didn't keep that symmetry.", "The ground state's moments on plutonium are the spins alone, without the orbital moments that spin–orbit coupling brings. The real moments on plutonium, and their order, may be quite different, or they may vanish.", "The electrons with a U may settle in several states, and this is the lowest that a search found in this cell. An order of f orbitals can distort a crystal far more here than it really does."]}, "run_times": {"this_property": ["r²SCAN+U single point with density of states (34 atoms, 100 k-points, 567-point k-mesh for the density of states, spin-polarised): 8.8 min on 16 vCPUs (Intel Xeon)."]}}